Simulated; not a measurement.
{"material": "amorphous SiO₂/largely crystalline HfO₂ with an oxide layer of 50% Tb and 50% Zr", "family": "dipole layers between amorphous silica and largely crystalline hafnia", "design": {"dopant": "Zr", "codopant": "Tb", "share": 50}, "added_cations_1e14_per_cm2": {"Tb": 3.63, "Zr": 3.63}, "method": "Learned potentials made this structure. NEP89 quenched the two films, and PET-MAD relaxed them, and then, with every mass set to 25 u, melted the middle of the stack at 5000 K, held it at 3200 K for 4.5 ps, cooled it to 1400 K in 9 ps and then to 100 K, and relaxed it. r²SCAN in our DFT code at 500 eV (PAW, Γ point, dipole correction) then relaxed it for up to 12 steps, towards 0.12 eV/Å. Atoms tagged 0 stayed where the potentials put them, and those tagged 2 moved as one body. The undoped stacks' and crystalline oxides' values were calculated beforehand in our DFT code, with the same PAW files. A threshold shift is the vacuum step of a blank, which is the same stack with a layer of HfO₂, less this stack's. The learned potential is poor for open 4f shells, so it melted Y in place of Tb, and only the DFT relaxation tells the two apart. There Tb is trivalent, with its 4f electrons held in the core, so their levels are left out of the gap.", "check_against_measurements": "This method missed its check: for six elements, differences between mean shifts were 0.32 V off, where 0.25 was allowed and predicting no change gives 0.44. That supports a large change's direction, and not its size. The other quantities are unchecked. No measured shift was compared for Tb. No measured shift was compared for Zr.", "limits": "There is no silicon channel, gate metal or fixed charge, and the layer was put at the interface by hand. The potentials have no explicit long-range electrostatics. PET-MAD's energies favour large dipoles more than r²SCAN's do, so it probably exaggerates differences between layers. The slab's free faces can set its gap. The melt's height is fixed by an assumed volume for each oxide, which the added thickness mostly repeats.", "note": "This is one small glass. Its step scatters from glass to glass by 0.6 to 1.2 V, depending on the layer, so only the mean of many is a prediction. A state's shares are as our DFT code divides it among the atoms, and another division would give other shares.", "caution": "Some of these results are doubtful; see the notes after them.", "zero_of_the_shifts": "The blank only adds HfO₂ to HfO₂, which should shift nothing, yet its vacuum step lies 0.26 ± 0.05 V from that of the stack with no layer, for an unknown cause. So the zero of these shifts is unsure by about that much, and those from the blank were mostly more negative than the measured ones.", "threshold_shift_of_all_cells_V": {"mean": -0.348, "standard_error": 0.06, "cells": 125, "mean_from_the_stack_with_no_layer": -0.085}, "r2SCAN": {"vacuum_step_hafnia_less_silica_eV": -1.534, "slab_gap_eV": 4.215, "highest_filled_state_shares": {"O": 0.95, "Si": 0.02, "Hf": 0.01, "Zr": 0.01, "Tb": 0.01}, "lowest_empty_state_shares": {"O": 0.39, "Si": 0.0, "Hf": 0.61, "Zr": 0.0, "Tb": 0.0}, "threshold_shift_V": -0.32, "largest_force_left_eV_per_angstrom": 0.085, "dopants": {"Tb": {"effective_coordination_number": 5.45, "oxygen_bond_angstrom": 2.296, "share_of_its_oxygens_on_Si": 0.55, "share_of_its_oxygens_on_Hf": 0.45}, "Zr": {"effective_coordination_number": 5.22, "oxygen_bond_angstrom": 2.073, "share_of_its_oxygens_on_Si": 0.75, "share_of_its_oxygens_on_Hf": 0.4}}, "Si_O_Si_bridges": 37, "oxygens_on_one_Si": 22, "O_O_bonds": 0}, "structure_from_the_learned_potentials": {"cell_angstrom": [10.5, 10.5, 29.0], "elements": "O O O O O O O O O O Si O O Si O Si O Si Si Si O O Si O Si Si O O O O O O O O O Si Si Si Si O O O O Si Si Si Si O O O O O O Si O Si Si Si O Si Si O O O Si O O O O O O O Hf O O Hf O O O Hf Hf O Hf O Hf Hf Hf Hf O Hf O O Hf O O O Hf Hf Hf O O O O O O O O O O O O Hf Hf O Hf Hf O O O Hf O O Hf O O O O O Hf O O O O O O Hf O O Hf O O O O Hf O O Zr O Tb Tb O Zr O O Tb O O O Tb Zr O O Zr O O O", "tags": "0000001010011001100101110011100000010111111100110101001010111010101111111112112222111122112121221122222111122212112212111111212121221221221122221111111111111111111111", "positions_angstrom": [[5.554, 1.892, 6.157], [6.562, 4.452, 5.649], [10.26, 9.547, 7.594], [0.335, 1.472, 8.713], [4.855, 10.169, 7.522], [3.696, 0.195, 5.181], [9.126, 8.066, 11.308], [0.95, 10.071, 5.268], [1.417, 1.923, 11.656], [6.982, 8.707, 7.622], [5.445, 3.518, 6.451], [1.974, 7.984, 16.234], [5.006, 0.297, 12.326], [2.313, 3.588, 6.085], [0.058, 5.784, 7.86], [4.115, 6.397, 9.362], [1.488, 4.052, 10.01], [0.138, 5.9, 6.246], [1.889, 1.726, 8.317], [4.773, 7.335, 13.314], [4.656, 7.613, 8.427], [2.796, 5.8, 8.539], [3.321, 7.143, 16.552], [7.492, 4.107, 10.168], [2.177, 0.62, 5.641], [10.296, 10.442, 8.923], [7.024, 4.152, 13.898], [1.816, 10.24, 12.809], [4.761, 5.701, 13.129], [8.821, 9.131, 5.564], [3.919, 3.954, 5.993], [5.776, 3.847, 8.041], [0.394, 7.495, 5.896], [2.238, 0.575, 7.249], [6.264, 9.827, 5.381], [5.797, 9.612, 11.517], [7.304, 8.705, 6.009], [4.956, 1.001, 13.821], [1.258, 5.494, 9.122], [10.118, 8.802, 15.224], [8.891, 10.208, 9.688], [5.563, 5.603, 9.682], [3.517, 6.617, 10.843], [2.465, 2.907, 10.698], [7.601, 5.665, 6.091], [6.919, 4.729, 8.845], [8.803, 9.662, 11.239], [3.13, 7.668, 13.5], [7.612, 5.646, 7.714], [3.815, 3.5, 11.307], [9.173, 5.46, 5.645], [5.323, 8.148, 11.996], [2.057, 3.175, 7.632], [10.387, 9.056, 6.052], [0.958, 10.048, 10.103], [5.102, 0.3, 6.037], [9.09, 7.499, 15.256], [5.566, 8.991, 8.387], [0.9, 6.432, 10.383], [0.95, 0.291, 11.557], [6.596, 3.104, 15.092], [7.103, 7.134, 5.554], [5.77, 7.842, 14.457], [1.957, 2.213, 5.219], [9.507, 7.076, 12.561], [1.336, 4.87, 5.735], [5.684, 9.593, 9.892], [0.582, 7.552, 12.982], [9.573, 5.482, 12.548], [2.038, 4.587, 13.292], [2.854, 1.759, 9.592], [7.352, 9.938, 11.846], [4.856, 2.709, 18.026], [8.331, 1.746, 20.054], [5.185, 3.332, 15.945], [1.313, 7.217, 22.287], [4.796, 10.392, 14.98], [6.605, 1.6, 18.044], [8.313, 5.851, 23.763], [10.063, 4.552, 23.392], [4.815, 1.968, 22.29], [4.815, 5.848, 23.759], [10.054, 5.51, 19.601], [8.361, 4.415, 19.899], [9.745, 0.407, 16.02], [8.317, 8.172, 18.409], [6.561, 9.8, 23.389], [6.566, 4.555, 23.39], [8.355, 6.943, 20.153], [6.584, 0.384, 19.647], [6.562, 8.328, 21.997], [9.944, 4.168, 18.003], [1.312, 1.966, 22.291], [1.155, 9.697, 19.901], [1.312, 8.657, 23.812], [8.311, 0.599, 23.766], [4.864, 8.24, 18.737], [10.031, 0.411, 19.59], [10.061, 9.802, 23.39], [3.064, 3.078, 22.005], [10.063, 3.078, 22.003], [8.31, 8.658, 23.809], [4.816, 3.408, 23.816], [4.905, 9.72, 20.081], [3.074, 9.277, 18.438], [6.311, 4.087, 18.545], [3.521, 4.123, 18.559], [4.81, 0.599, 23.762], [10.063, 8.328, 22.0], [3.063, 8.329, 22.0], [3.184, 1.517, 18.017], [8.312, 7.216, 22.284], [2.898, 5.564, 19.761], [9.722, 6.054, 15.492], [4.812, 7.216, 22.285], [3.064, 4.552, 23.392], [1.272, 1.684, 20.005], [1.314, 5.847, 23.76], [8.316, 9.696, 19.782], [6.712, 5.605, 19.76], [7.888, 10.443, 15.682], [7.831, 3.226, 16.161], [1.227, 8.316, 18.441], [4.766, 6.672, 20.156], [8.314, 3.409, 23.816], [10.055, 7.032, 18.247], [10.06, 5.799, 21.804], [1.264, 4.446, 19.803], [8.313, 1.965, 22.291], [4.84, 1.779, 20.059], [1.312, 3.406, 23.819], [3.056, 0.55, 21.805], [3.562, 5.832, 15.731], [3.063, 5.801, 21.805], [10.059, 0.55, 21.806], [3.032, 0.375, 19.679], [4.813, 8.656, 23.813], [6.56, 0.55, 21.805], [8.232, 3.051, 18.284], [6.583, 6.995, 18.39], [1.31, 0.598, 23.764], [6.565, 5.8, 21.802], [6.566, 3.079, 22.002], [3.062, 9.803, 23.39], [8.483, 7.557, 13.74], [3.79, 2.152, 13.838], [2.002, 6.231, 12.098], [1.274, 0.128, 15.41], [1.559, 1.817, 14.11], [9.229, 4.287, 14.435], [6.433, 9.446, 18.01], [3.483, 4.174, 14.699], [7.962, 7.888, 16.359], [2.998, 6.8, 18.142], [1.413, 3.018, 18.046], [4.629, 8.075, 16.702], [9.888, 0.098, 12.055], [1.349, 7.001, 20.106], [5.785, 4.391, 11.68], [1.513, 8.87, 14.383], [10.017, 2.09, 14.821], [6.355, 1.772, 14.16], [6.26, 9.229, 15.798], [9.83, 1.561, 17.812], [10.081, 9.55, 17.871], [2.129, 3.274, 15.806]]}, "structure_after_r2SCAN": {"cell_angstrom": [10.5, 10.5, 29.0], "elements": "O O O O O O O O O O Si O O Si O Si O Si Si Si O O Si O Si Si O O O O O O O O O Si Si Si Si O O O O Si Si Si Si O O O O O O Si O Si Si Si O Si Si O O O Si O O O O O O O Hf O O Hf O O O Hf Hf O Hf O Hf Hf Hf Hf O Hf O O Hf O O O Hf Hf Hf O O O O O O O O O O O O Hf Hf O Hf Hf O O O Hf O O Hf O O O O O Hf O O O O O O Hf O O Hf O O O O Hf O O Zr O Tb Tb O Zr O O Tb O O O Tb Zr O O Zr O O O", "tags": "0000001010011001100101110011100000010111111100110101001010111010101111111112112222111122112121221122222111122212112212111111212121221221221122221111111111111111111111", "positions_angstrom": [[5.554, 1.892, 6.157], [6.562, 4.452, 5.649], [10.26, 9.547, 7.594], [0.335, 1.472, 8.713], [4.855, 10.169, 7.522], [3.696, 0.195, 5.181], [9.087, 8.184, 11.11], [0.95, 10.071, 5.268], [1.352, 2.024, 11.569], [6.982, 8.707, 7.622], [5.445, 3.518, 6.451], [1.901, 8.176, 16.043], [5.014, 0.484, 12.15], [2.313, 3.588, 6.085], [0.058, 5.784, 7.86], [4.121, 6.389, 9.338], [1.425, 4.126, 9.977], [0.138, 5.9, 6.246], [1.889, 1.726, 8.317], [4.72, 7.449, 13.2], [4.656, 7.613, 8.427], [2.814, 5.788, 8.504], [3.266, 7.358, 16.342], [7.502, 4.098, 10.157], [2.177, 0.62, 5.641], [10.296, 10.442, 8.923], [7.082, 4.434, 13.712], [1.904, 10.379, 12.686], [4.721, 5.806, 13.05], [8.821, 9.131, 5.564], [3.919, 3.954, 5.993], [5.776, 3.847, 8.041], [0.394, 7.495, 5.896], [2.238, 0.575, 7.249], [6.264, 9.827, 5.381], [5.8, 9.734, 11.448], [7.304, 8.705, 6.009], [4.984, 1.238, 13.612], [1.259, 5.544, 9.071], [10.049, 9.012, 14.979], [8.865, 10.363, 9.66], [5.575, 5.61, 9.669], [3.516, 6.647, 10.804], [2.426, 2.998, 10.64], [7.601, 5.665, 6.091], [6.919, 4.729, 8.845], [8.78, 9.781, 11.186], [3.082, 7.775, 13.39], [7.612, 5.646, 7.714], [3.766, 3.617, 11.232], [9.173, 5.46, 5.645], [5.245, 8.292, 11.897], [2.057, 3.175, 7.632], [10.387, 9.056, 6.052], [0.956, 10.047, 10.078], [5.102, 0.3, 6.037], [9.068, 7.682, 15.035], [5.566, 8.991, 8.387], [0.911, 6.569, 10.262], [0.955, 0.375, 11.484], [6.618, 3.369, 14.87], [7.103, 7.134, 5.554], [5.742, 7.976, 14.313], [1.957, 2.213, 5.219], [9.502, 7.216, 12.356], [1.336, 4.87, 5.735], [5.753, 9.665, 9.837], [0.549, 7.742, 12.788], [9.643, 5.63, 12.329], [1.944, 4.704, 13.178], [2.848, 1.804, 9.591], [7.347, 10.027, 11.851], [4.812, 2.946, 17.78], [8.279, 1.998, 19.814], [5.202, 3.575, 15.712], [1.268, 7.467, 22.032], [4.867, 10.652, 14.789], [6.56, 1.836, 17.794], [8.268, 6.102, 23.508], [10.018, 4.802, 23.137], [4.771, 2.218, 22.035], [4.771, 6.099, 23.504], [10.002, 5.751, 19.35], [8.31, 4.67, 19.659], [9.705, 0.6, 15.809], [8.278, 8.414, 18.176], [6.516, 10.051, 23.134], [6.521, 4.806, 23.135], [8.302, 7.192, 19.902], [6.537, 0.63, 19.396], [6.517, 8.579, 21.742], [9.883, 4.424, 17.755], [1.267, 2.217, 22.036], [1.099, 9.942, 19.655], [1.267, 8.907, 23.557], [8.266, 0.849, 23.511], [4.819, 8.485, 18.501], [9.983, 0.653, 19.35], [10.016, 10.053, 23.135], [3.019, 3.328, 21.75], [10.018, 3.329, 21.749], [8.265, 8.908, 23.554], [4.772, 3.659, 23.561], [4.864, 9.966, 19.839], [3.024, 9.507, 18.222], [6.268, 4.321, 18.311], [3.487, 4.348, 18.348], [4.765, 0.849, 23.507], [10.018, 8.578, 21.745], [3.018, 8.58, 21.745], [3.161, 1.731, 17.774], [8.268, 7.467, 22.03], [2.848, 5.794, 19.524], [9.781, 6.277, 15.278], [4.767, 7.467, 22.03], [3.019, 4.802, 23.137], [1.234, 1.93, 19.766], [1.269, 6.098, 23.505], [8.269, 9.947, 19.538], [6.655, 5.852, 19.504], [7.845, 10.652, 15.446], [7.837, 3.446, 15.943], [1.182, 8.55, 18.208], [4.723, 6.916, 19.909], [8.269, 3.66, 23.561], [10.01, 7.276, 18.007], [10.016, 6.05, 21.549], [1.208, 4.694, 19.554], [8.268, 2.216, 22.037], [4.804, 2.031, 19.808], [1.268, 3.656, 23.564], [3.011, 0.801, 21.55], [3.516, 6.023, 15.572], [3.018, 6.052, 21.55], [10.014, 0.8, 21.552], [2.985, 0.613, 19.43], [4.768, 8.907, 23.558], [6.515, 0.801, 21.55], [8.187, 3.298, 18.058], [6.536, 7.238, 18.138], [1.265, 0.848, 23.509], [6.52, 6.051, 21.547], [6.521, 3.329, 21.748], [3.017, 10.054, 23.135], [8.448, 7.663, 13.523], [3.807, 2.366, 13.654], [1.938, 6.337, 11.982], [1.234, 0.289, 15.244], [1.574, 1.991, 13.975], [9.307, 4.475, 14.229], [6.392, 9.68, 17.774], [3.477, 4.383, 14.51], [7.94, 8.071, 16.133], [2.948, 7.033, 17.927], [1.356, 3.249, 17.813], [4.545, 8.326, 16.476], [9.912, 0.147, 12.026], [1.306, 7.244, 19.868], [5.807, 4.38, 11.656], [1.459, 9.031, 14.199], [10.019, 2.285, 14.655], [6.358, 2.091, 13.853], [6.25, 9.415, 15.594], [9.793, 1.799, 17.59], [10.025, 9.784, 17.632], [2.157, 3.454, 15.643]]}, "notes_on_the_results": {"known_limit": "Where our DFT code holds a lanthanide's 4f shell in the core, it uses pslibrary's PAW files with an added f projector. That projector was set by agreement with VASP, so a repeat in VASP isn't wholly independent. "}, "run_times": ["melt and quench of 2 cells with the learned potential PET-MAD, 64 runs (166 atoms): 2,493 to 5,575 s each on 4 vCPUs (AMD EPYC, Intel Xeon).", "r²SCAN relaxation in our DFT code, 127 runs (166 atoms): 112 to 939 s each on 16 vCPUs (AMD EPYC, Intel Xeon).", "HSE06 single point in our DFT code, 4 runs (166 atoms): 434 to 899 s each on 16 vCPUs (AMD EPYC, Intel Xeon)."]}